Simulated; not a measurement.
{"material": "amorphous Si₇₀Al₁₆Zr₁₄ oxynitride with 38% N", "nominal_atomic_percent": {"Al": 6.12, "N": 23.46, "O": 38.28, "Si": 26.78, "Zr": 5.36}, "how_its_cells_were_made": "The learned potential PET-MAD-S 1.6 cooled 6 melts of about 102 atoms (starting temperature 4000 to 4100 K) at 87 to 91 K/ps, with its pressure corrected to DFT's, to 45% of their starting temperature, and then to 300 K in a few ps. VASP, in r²SCAN+rVV10 without spin, then relaxed each glass's atoms and volume at 0 K. Springs kept the hot anions from pairing. So fast a quench leaves more disorder than a real glass has, and the composition may really crystallise or unmix.", "cells": 6, "density": {"method": "The volume that VASP's r²SCAN+rVV10 gave after the learned potential's quench.", "known_error": "It was 4% from the measured density (root mean square) in 45 oxide glasses and dense films.", "g_per_cm3": 3.18}, "thermal_conductivity": {"method": "Calculated by the harmonic theory of Allen and Feldman, in r²SCAN+rVV10 without spin, by our plane-wave PAW DFT code. That relaxed each cell's atoms again at its volume, to 0.003 eV/Å, and found its force constants by perturbation theory, at 500 eV and Γ. They were interpolated to 4×4×4 wavevectors, with the long-ranged forces of the Born charges. A mode's diffusivity sums its couplings to the others by the heat flux, and we gave that sum's delta function a Gaussian's standard deviation of 1.5 to 1.6 meV, which is four spacings of the lower half of the modes. The modes have Bose–Einstein statistics, and the structure is frozen at every temperature. Anharmonicity, the long free paths of sound waves, any electrons' heat and a film's interfaces are left out.", "known_error": "It usually reads low, and it failed its check on films. For about 55 bulk oxide glasses at room temperature, it gave a median 0.8 of the measured value, and 0.65 to 1.1 for eight in ten. About a quarter of those were measured as diffusivities, which we multiplied by our own heat capacities. For 19 oxide and nitride films the median was 0.8 too, but that range was 0.5 to 1.6, and it predicted the changes between one laboratory's films no better than assuming none. In–Zn and In–Ga–Zn oxides read 0.45 to 0.75, and no oxide of Hf or Zr could be checked. Other temperatures are nearly unchecked, and the cold values can be much lower still, as Si₃N₄'s was at 100 K.", "numerical_tests": "In tests on three to fourteen oxide cells each, other k-points, a higher cutoff or HSE06 moved the value at 300 K by under 2%. Twice the atoms moved Al₂O₃'s by 2%, and SiO₂'s by −1 ± 8%. VASP's force constants, with our own sum, agreed within 3% in two cells.", "at_300_k_w_per_m_k": 0.971, "its_standard_error_over_the_cells": 0.02, "by_cell_at_300_k_w_per_m_k": {"1": 0.943, "2": 0.985, "3": 1.03, "4": 1.02, "5": 0.93, "6": 0.92}, "thermal_diffusivity_at_300_k_mm2_per_s": 0.475, "by_temperature_w_per_m_k": {"100 K": 0.419, "150 K": 0.622, "200 K": 0.773, "250 K": 0.886, "300 K": 0.971, "400 K": 1.09, "500 K": 1.16, "600 K": 1.2}}, "minimum_thermal_conductivity": {"method": "Cahill and Pohl's formula, for comparison, with the speeds of sound from Voigt's averages of VASP's r²SCAN+rVV10 elastic constants. For those a learned potential proposed how the ions follow a strain.", "known_error": "For about 75 oxides and nitrides, the value at 300 K was a median 1.0 times the measured one, and 0.7 to 1.6 for eight in ten. Such cells' Young's moduli average about a fifth under the measured ones, so the speeds are probably a tenth low.", "longitudinal_and_transverse_speeds_km_per_s": [7.09, 4.02], "at_300_k_w_per_m_k": 1.3, "at_high_temperature_w_per_m_k": 1.6}, "thermodynamics": {"method": "Our harmonic sums over the same r²SCAN+rVV10 modes of our DFT code, at constant volume.", "known_error": "They weren't checked against measurements. They leave out anharmonicity, expansion, the glass transition and the configurational entropy.", "heat_capacity_j_per_g_k": {"100 K": 0.202, "150 K": 0.339, "200 K": 0.459, "250 K": 0.56, "300 K": 0.643, "400 K": 0.767, "500 K": 0.847, "600 K": 0.901}, "vibrational_entropy_at_300_k_j_per_k_and_mole_of_atoms": 13.1, "zero_point_energy_mev_per_atom": 99.9}, "vibrations": {"method": "Our sums over the same harmonic r²SCAN+rVV10 modes and Allen–Feldman diffusivities of our DFT code, with the cells pooled. A participation ratio is 1 where all atoms share a mode's energy equally.", "known_error": "They weren't checked against measurements. In four cells of various glasses, VASP's wavenumbers agreed within about 5 cm⁻¹ (root mean square). So small a cell describes the lowest band poorly, and overstates a localised mode's participation ratio.", "columns": ["per cent of the modes", "their mean diffusivity in mm²/s", "per cent of the conductivity at 300 K", "their mean participation ratio at Γ", "per cent of the infrared intensity at Γ, by the Born charges of every cell"], "by_wavenumber_per_cm": {"0 to 100": [3.3, 1.072, 12.1, 0.22, 0.2], "100 to 200": [11.4, 0.657, 24.8, 0.37, 1.2], "200 to 300": [13.1, 0.522, 21.1, 0.44, 2.7], "300 to 400": [13.3, 0.466, 17.1, 0.47, 5.0], "400 to 500": [11.3, 0.379, 10.3, 0.44, 8.5], "500 to 600": [9.1, 0.317, 5.8, 0.38, 8.0], "600 to 700": [7.3, 0.259, 3.1, 0.3, 8.2], "700 to 800": [7.3, 0.215, 2.1, 0.26, 12.3], "800 to 900": [6.6, 0.181, 1.2, 0.19, 15.4], "900 to 1000": [7.0, 0.219, 1.2, 0.19, 18.6], "1000 to 1100": [6.2, 0.229, 0.8, 0.16, 12.1], "1100 to 1200": [3.3, 0.235, 0.3, 0.1, 6.1], "1200 to 1300": [0.8, 0.089, 0.0, 0.03, 1.4], "1300 to 1400": [0.1, 0.029, 0.0, 0.02, 0.1]}}, "dielectric_response": {"method": "Perturbation theory in r²SCAN+rVV10 by our DFT code, on a shifted 2×2×2 mesh, with the ions' part from the harmonic modes at Γ. One soft mode can dominate that part in a cell, so these are medians over every cell.", "known_error": "These weren't themselves checked against measurements. In 356 oxide cells both constants were a median 2% above those of a method in VASP, whose static constant erred by about 25% against measured oxides. That one was 1.6 to 1.8 times too high for five of nine films with much La or Zr, and only 0.4 to 0.6 of the four highest measured constants, those of Nb₂O₅, SrTa₂O₆, LaLuO₃ and a bismuth borate.", "electronic_dielectric_constant": 3.39, "static_dielectric_constant": 8.34, "mean_born_charges_e": {"Al": 2.84, "N": -2.31, "O": -1.95, "Si": 3.3, "Zr": 4.41}}, "run_times": ["r²SCAN+rVV10 relaxation, perturbation theory with a field and Allen–Feldman sums in our DFT code, 6 runs (99 to 102 atoms): 379 to 517 s each on 16 vCPUs (AMD EPYC)."]}